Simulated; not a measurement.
{"formula": "BaSn2O3", "space_group": "C2", "property": "infrared spectrum", "method": {"name": "r²SCAN, from the harmonic vibrations at Γ and the Born charges", "program": "dft", "known_error": "In our tests of r²SCAN on 200 measured infrared and Raman lines of 41 crystals, half of the frequencies were within 1.6% and nine in ten within 7%, soft ones worst, but no intensity was compared with a measurement."}, "notes": ["By symmetry, the optical modes are 16A + 17B, seen in both Raman and infrared spectra.", "Only a few kinds of bond are examined in naming a mode's motion, so it may also stretch others.", "The lines are at their harmonic, transverse frequencies. Stability away from Γ wasn't calculated. Intensities are areas, averaged over directions and for a mole of the formula as it's written. A relative one has the largest as 100. Brackets give the direction of the field that is absorbed. Only the main shares of the kinetic energy are given.", "The values leave out spin–orbit coupling.", "The remaining notes are on the crystal's structure and ground state.", "The gap in r²SCAN is typically 20 to 30% too narrow, by our tests."], "caution": "Some of these results are doubtful; see the notes after them.", "structure": {"cell": {"a": 10.731, "b": 5.851, "c": 8.148, "beta": 92.01}, "sites": [["Ba", "2a", 0, 0, 0], ["Ba", "2b", 0, -0.0066, 0.5], ["Sn", "4c", 0.1772, 0.5013, 0.7225], ["Sn", "4c", 0.1781, 0.4699, 0.1982], ["O", "4c", 0.1396, 0.8496, 0.7587], ["O", "4c", 0.1401, 0.1289, 0.2627], ["O", "4c", 0.163, 0.3767, 0.9549]], "relaxed_in": "r²SCAN", "starting_structure": "a calculated one from the Open Quantum Materials Database"}, "values": {"infrared_active_lines": 33, "strongest_line_cm-1": 430, "its_intensity_km_per_mol": 938, "total_intensity_km_per_mol": 4028, "highest_polar_longitudinal_frequency_cm-1": 695, "lines": [{"frequency_cm-1": 44, "symmetry": "B (⊥ b)", "relative_intensity": 4, "raman_active": true, "kinetic_energy": "Ba 34%, O 33%, Sn 33%"}, {"frequency_cm-1": 50, "symmetry": "A (∥ b)", "relative_intensity": 0, "raman_active": true, "kinetic_energy": "Sn 77%"}, {"frequency_cm-1": 64, "symmetry": "A (∥ b)", "relative_intensity": 1, "raman_active": true, "kinetic_energy": "Ba 73%, Sn 23%"}, {"frequency_cm-1": 69, "symmetry": "B (⊥ b)", "relative_intensity": 0, "raman_active": true, "kinetic_energy": "Sn 62%, Ba 24%"}, {"frequency_cm-1": 76, "symmetry": "A (∥ b)", "relative_intensity": 2, "raman_active": true, "kinetic_energy": "Sn 65%, Ba 23%"}, {"frequency_cm-1": 89, "symmetry": "B (⊥ b)", "relative_intensity": 1, "raman_active": true, "kinetic_energy": "Ba 61%, Sn 29%"}, {"frequency_cm-1": 92, "symmetry": "A (∥ b)", "relative_intensity": 0, "raman_active": true, "kinetic_energy": "Sn 83%"}, {"frequency_cm-1": 94, "symmetry": "B (⊥ b)", "relative_intensity": 1, "raman_active": true, "kinetic_energy": "Sn 73%, Ba 18%"}, {"frequency_cm-1": 114, "symmetry": "B (⊥ b)", "relative_intensity": 10, "raman_active": true, "kinetic_energy": "Ba 44%, Sn 31%, O 25%"}, {"frequency_cm-1": 119, "symmetry": "A (∥ b)", "relative_intensity": 3, "raman_active": true, "kinetic_energy": "Ba 48%, Sn 47%"}, {"frequency_cm-1": 138, "symmetry": "B (⊥ b)", "relative_intensity": 1, "raman_active": true, "kinetic_energy": "Ba 59%, Sn 29%"}, {"frequency_cm-1": 142, "symmetry": "B (⊥ b)", "relative_intensity": 3, "raman_active": true, "kinetic_energy": "Ba 71%, Sn 21%"}, {"frequency_cm-1": 149, "symmetry": "A (∥ b)", "relative_intensity": 3, "raman_active": true, "kinetic_energy": "Sn 73%, O 27%"}, {"frequency_cm-1": 170, "symmetry": "B (⊥ b)", "relative_intensity": 1, "raman_active": true, "kinetic_energy": "Sn 53%, O 41%"}, {"frequency_cm-1": 188, "symmetry": "A (∥ b)", "relative_intensity": 0, "raman_active": true, "kinetic_energy": "O 65%, Sn 35%"}, {"frequency_cm-1": 209, "symmetry": "B (⊥ b)", "relative_intensity": 0, "raman_active": true, "kinetic_energy": "Sn 83%"}, {"frequency_cm-1": 214, "symmetry": "A (∥ b)", "relative_intensity": 0, "raman_active": true, "kinetic_energy": "Sn 75%, O 25%"}, {"frequency_cm-1": 251, "symmetry": "B (⊥ b)", "relative_intensity": 10, "raman_active": true, "kinetic_energy": "O 76%, Sn 21%"}, {"frequency_cm-1": 262, "symmetry": "A (∥ b)", "relative_intensity": 0, "raman_active": true, "kinetic_energy": "O 92%"}, {"frequency_cm-1": 270, "symmetry": "B (⊥ b)", "relative_intensity": 4, "raman_active": true, "kinetic_energy": "O 95%"}, {"frequency_cm-1": 301, "symmetry": "A (∥ b)", "relative_intensity": 12, "raman_active": true, "kinetic_energy": "O 89%"}, {"frequency_cm-1": 347, "symmetry": "A (∥ b)", "relative_intensity": 29, "raman_active": true, "kinetic_energy": "O 84%, Sn 16%"}, {"frequency_cm-1": 351, "symmetry": "B (⊥ b)", "relative_intensity": 28, "raman_active": true, "kinetic_energy": "O 86%"}, {"frequency_cm-1": 398, "symmetry": "B (⊥ b)", "relative_intensity": 55, "raman_active": true, "kinetic_energy": "O 90%", "motion": "stretches Sn–O"}, {"frequency_cm-1": 401, "symmetry": "B (⊥ b)", "relative_intensity": 7, "raman_active": true, "kinetic_energy": "O 94%", "motion": "stretches Sn–O"}, {"frequency_cm-1": 403, "symmetry": "A (∥ b)", "relative_intensity": 0, "raman_active": true, "kinetic_energy": "O 94%", "motion": "stretches Sn–O"}, {"frequency_cm-1": 409, "symmetry": "A (∥ b)", "relative_intensity": 0, "raman_active": true, "kinetic_energy": "O 90%", "motion": "stretches Sn–O"}, {"frequency_cm-1": 430, "symmetry": "A (∥ b)", "relative_intensity": 100, "raman_active": true, "kinetic_energy": "O 90%", "motion": "stretches Sn–O"}, {"frequency_cm-1": 447, "symmetry": "B (⊥ b)", "relative_intensity": 36, "raman_active": true, "kinetic_energy": "O 89%", "motion": "stretches Sn–O"}, {"frequency_cm-1": 501, "symmetry": "B (⊥ b)", "relative_intensity": 18, "raman_active": true, "kinetic_energy": "O 97%", "motion": "stretches Sn–O"}, {"frequency_cm-1": 540, "symmetry": "A (∥ b)", "relative_intensity": 0, "raman_active": true, "kinetic_energy": "O 97%", "motion": "stretches Sn–O"}, {"frequency_cm-1": 604, "symmetry": "A (∥ b)", "relative_intensity": 3, "raman_active": true, "kinetic_energy": "O 94%", "motion": "stretches Sn–O"}, {"frequency_cm-1": 633, "symmetry": "B (⊥ b)", "relative_intensity": 95, "raman_active": true, "kinetic_energy": "O 94%", "motion": "stretches Sn–O"}]}, "ground_state": {"method": "r²SCAN", "program": "dft", "energy_above_hull_meV_per_atom": 92, "magnetic_order": "none"}, "notes_on_the_results": {"notes": ["The second strongest line, at 633 cm⁻¹, is 95% as strong as the strongest, so a small error could make them change places.", "The Born charges, as means over directions and each element's atoms, are 2.85 for Ba, 2.16 for Sn and −2.39 for O. A line's dipole needn't follow from the mean Born charges, since their principal values run from 2.25 to 3.68 for Ba, from 1.39 to 2.91 for Sn and from −4.17 to −1.27 for O.", "The remaining notes are on the crystal's structure and ground state.", "Another structure of this formula, one from OQMD in space group C2/c, lies 8 meV per atom below the crystal."]}, "run_times": {"this_property": ["r²SCAN DFPT Γ-point phonons, permittivity and Born charges with their ground state (12 atoms, 64 k-points, further k-points of its own for the field's response): 65 s on 16 vCPUs (AMD EPYC).", "r²SCAN DFPT Γ-point phonons with their ground state (12 atoms, 240 k-points): 87 s on 16 vCPUs (AMD EPYC).", "Together these used 41 vCPU-minutes."]}}